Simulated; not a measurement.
{"formula": "Ni3Sn4", "space_group": "R-3m", "property": "phonon spectrum", "method": {"name": "harmonic phonons by finite displacements in r²SCAN", "program": "The DFT code for the forces and phonopy 4.13 for the interpolation, with our own scripts for the force constants and sums", "known_error": "In our tests on crystals that r²SCAN makes metals without moments, the entropy at 298 K was typically 2% from the measured one and at worst 13% too low (13 crystals), the highest optical frequency at Γ, without any longitudinal shift, typically 4% and at worst 14% (14), and the zone's boundary wasn't tested."}, "notes": ["The force constants are from frozen waves at 8 distinct wavevectors, on a superlattice that is at least 16 Å across.", "The electrons are smeared by 0.15 eV, which weakens any anomaly that comes from the Fermi surface.", "The sums over the modes are given whether or not the crystal survives to each temperature, and leave out anharmonicity, thermal expansion and the electrons' part.", "The k-points can move a metal's low modes far: in our tests a denser mesh raised one by half in one metal, and made a large imaginary one real in another.", "An instability that the Fermi surface causes between the calculated wavevectors could be missed, as could a weak one to a uniform strain.", "The Debye temperature is that of a Debye spectrum with the same mean frequency, and can lie far from the usual one, which rests on the sound waves.", "The dispersion's lines are in the reciprocal axes of the conventional cell, and run from Γ up to the wave that doubles the primitive cell. A point with * is interpolated, which is least sure for the lowest branches, and can make a real mode imaginary.", "Wavevectors q are in the reciprocal axes of the conventional cell.", "The values leave out spin–orbit coupling.", "The remaining notes are on the crystal's structure and ground state.", "r²SCAN puts grey tin, the reference for Sn, about 0.1 eV per atom too far below white tin, the metal (against the real difference in Mehl et al., arXiv:2010.07168). So a metal's formation energy can be about 0.1 eV too high for each Sn atom, as our fit to measured intermetallics also finds, with a wide scatter. That changes its energy above the hull only where elemental Sn is a competing phase."], "caution": "The crystal's structure or ground state is in some doubt; see the notes after the results.", "values": {"has_imaginary_modes": false, "highest_frequency_cm-1": 239, "optical_frequencies_at_gamma_cm-1": [88, 88, 92, 92, 117, 120, 134, 134, 146, 151, 176, 176, 198, 206, 206, 210, 210, 237], "frequencies_at_zone_boundary_cm-1": {"q = (0, 0, 3/2)": [50, 50, 52, 52, 73, 78, 113, 113, 126, 126, 127, 150, 173, 179, 179, 189, 205, 205, 211, 211, 236], "q = (1/2, 0, 1/2)": [68, 76, 83, 91, 95, 109, 110, 118, 127, 129, 130, 150, 178, 182, 186, 194, 206, 210, 212, 213, 239], "q = (0, 1/2, 1)": [69, 83, 85, 89, 95, 97, 112, 125, 125, 132, 134, 158, 166, 179, 182, 202, 206, 208, 209, 215, 238]}, "dispersion_cm-1": {"(ζ, 0, 0)": {"ζ = 0": [0, 0, 0, 88, 88, 92, 92, 117, 120, 134, 134, 146, 151, 176, 176, 198, 206, 206, 210, 210, 237], "ζ = 3/8*": [62, 77, 79, 86, 91, 105, 112, 123, 128, 129, 134, 138, 177, 178, 182, 194, 206, 208, 213, 213, 238], "ζ = 3/4": [55, 59, 64, 75, 92, 110, 112, 114, 126, 127, 140, 140, 162, 177, 178, 194, 206, 209, 211, 213, 238], "ζ = 9/8*": [37, 41, 59, 70, 78, 103, 109, 109, 122, 127, 135, 147, 162, 177, 178, 192, 205, 207, 211, 212, 237], "ζ = 3/2": [69, 83, 85, 89, 95, 97, 112, 125, 125, 132, 134, 158, 166, 179, 182, 202, 206, 208, 209, 215, 238]}, "(ζ, ζ, 0)": {"ζ = 0": [0, 0, 0, 88, 88, 92, 92, 117, 120, 134, 134, 146, 151, 176, 176, 198, 206, 206, 210, 210, 237], "ζ = 1/6*": [57, 66, 77, 78, 95, 103, 109, 116, 123, 132, 132, 140, 168, 177, 177, 196, 205, 207, 213, 214, 237], "ζ = 1/4": [75, 78, 81, 92, 102, 107, 108, 113, 125, 128, 134, 145, 173, 178, 184, 195, 203, 209, 212, 218, 238], "ζ = 1/3*": [81, 83, 87, 97, 99, 105, 114, 115, 119, 123, 135, 156, 172, 175, 180, 196, 206, 207, 211, 220, 238], "ζ = 1/2": [69, 83, 85, 89, 95, 97, 112, 125, 125, 132, 134, 158, 166, 179, 182, 202, 206, 208, 209, 215, 238]}, "(0, 0, ζ)": {"ζ = 0": [0, 0, 0, 88, 88, 92, 92, 117, 120, 134, 134, 146, 151, 176, 176, 198, 206, 206, 210, 210, 237], "ζ = 3/8*": [13, 13, 21, 81, 81, 98, 98, 111, 123, 133, 133, 148, 153, 177, 177, 198, 206, 206, 210, 210, 236], "ζ = 3/4*": [26, 26, 41, 72, 72, 102, 105, 105, 126, 131, 131, 149, 159, 178, 178, 195, 205, 205, 211, 211, 236], "ζ = 9/8*": [39, 39, 59, 62, 62, 90, 110, 110, 127, 127, 127, 150, 168, 178, 178, 192, 205, 205, 211, 211, 236], "ζ = 3/2": [50, 50, 52, 52, 73, 78, 113, 113, 126, 126, 127, 150, 173, 179, 179, 189, 205, 205, 211, 211, 236]}}, "density_of_states": {"bin_width_cm-1": 20, "percent_of_modes": [0, 1, 2, 10, 12, 11, 16, 5, 11, 7, 19, 5]}, "mean_frequency_cm-1": 145, "mean_frequency_by_element_cm-1": {"Ni": 176, "Sn": 122}, "debye_temperature_of_the_mean_frequency_K": 278, "widest_gap_cm-1": 16, "branch_groups": [{"branches": 20, "range_cm-1": [0, 220], "kinetic_energy_percent": {"Sn": 60, "Ni": 40}}, {"branches": 1, "range_cm-1": [236, 239], "kinetic_energy_percent": {"Ni": 93}}], "zero_point_energy_meV_per_atom": 27.0, "vibrational_free_energy_meV_per_atom": {"50 K": 26, "100 K": 22, "200 K": 1, "298 K": -32, "600 K": -175, "1000 K": -425}, "vibrational_entropy_J_per_K_mol_atoms": {"50 K": 3.9, "100 K": 12.9, "200 K": 27.1, "298 K": 36.4, "600 K": 53.4, "1000 K": 66.0}, "isochoric_heat_capacity_J_per_K_mol_atoms": {"50 K": 8.4, "100 K": 17.4, "200 K": 22.6, "298 K": 23.8, "600 K": 24.7, "1000 K": 24.8}, "isochoric_specific_heat_at_298_K_J_per_g_K": 0.256, "mean_on_site_force_constant_N_per_m": {"Ni": 115, "Sn": 119}, "rms_displacement_along_one_axis_at_298_K_Å": {"Ni": 0.083, "Sn": 0.082}, "rms_displacement_along_one_axis_at_0_K_Å": {"Ni": 0.043, "Sn": 0.037}, "rms_displacement_by_axis_at_298_K_Å": {"Ni": {"c": 0.078, "perpendicular to c": 0.085}, "Sn": {"c": 0.085, "perpendicular to c": 0.08}}}, "measured": ["Measured on Ni3Sn4 (C2/m): heat capacity 177 J/(mol K) (298 K).", "Measured on Ni3Sn4 (δ, C2/m): standard entropy 257.9 J/(mol K) (298 K).", "Measured on Ni3Sn4 (δ, C2/m): standard entropy 257.9 J/(mol K), or 36.84 J/(K·mol of atoms) (298 K)."], "structure": {"cell": {"a": 4.1, "c": 26.272}, "sites": [["Ni", "3a", 0, 0, 0], ["Ni", "6c", 0, 0, 0.0951], ["Sn", "6c", 0, 0, 0.2014], ["Sn", "6c", 0, 0, 0.3789]], "relaxed_in": "r²SCAN", "starting_structure": "a calculated one from the Alexandria database"}, "ground_state": {"method": "r²SCAN", "program": "dft", "energy_above_hull_meV_per_atom": 12, "magnetic_order": "none"}, "notes_on_the_results": {"notes": ["The zone's boundary is listed only where a wave doubles the cell. The softest mode there has 75% of its kinetic energy on Sn and 25% on Ni, and moves the atoms mostly perpendicular to c. Sn moves furthest.", "The remaining notes are on the crystal's structure and ground state.", "Another structure of this formula, a measured one (COD 2106093) in space group C2/m, lies 5 meV per atom below the crystal."]}, "run_times": {"this_property": ["r²SCAN single point (7 atoms, 800 k-points): 15 s on 4 vCPUs (AMD EPYC).", "r²SCAN single point, 54 runs: from 21 s (7 atoms, 800 k-points) to 2.7 min (28 atoms, 200 k-points) on 16 vCPUs, summing to 72 min.", "phonopy, phonon spectrum and thermal properties from given force constants (7 atoms): 2 s on 4 vCPUs (AMD EPYC).", "phonopy, phonon density of states from given force constants (7 atoms): 2 s on 4 vCPUs (AMD EPYC).", "phonopy, phonon dispersion from given force constants (7 atoms): 2 s on 4 vCPUs (AMD EPYC).", "Together these used 19 vCPU-hours."]}}